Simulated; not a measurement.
{"formula": "In3Ga2", "space_group": "C2/c", "property": "relaxed structure and formation energy", "method": {"name": "r²SCAN", "program": "dft", "known_error": "On alloys and other crystals with few anions or none in our tests, it missed measured formation enthalpies by 0.05 eV per atom and volumes by 1.5% on average. Its competing phases and elements may have used any of our builds. Put on one zero, their energies agreed within 0.13 meV per atom in nine of ten, but about one magnetic run in fifty ended in another state."}, "notes": ["A learned potential took the relaxation's first steps, and DFT finished it. No distortion of lower symmetry was looked for, except any that an order of spins or orbitals brings, so the crystal may be unstable against one.", "The hull is built from a list of measured and predicted phases of these elements, in the same method. Most of those were relaxed by a learned potential and then loosely by DFT, which in a few left the potential's cell as it was.", "The states at the Fermi level are averaged over about 0.1 eV.", "A label such as In1 counts that element's sites, in the structure's order.", "The formation energy is relative to tetragonal In and α-Ga."], "caution": "Some of these results are doubtful; see the notes after them.", "values": {"formation_energy_eV_per_atom": 0.047, "energy_above_hull_meV_per_atom": 58, "cohesive_energy_eV_per_atom": 2.53, "band_gap_eV": 0.0, "states_at_fermi_level_per_eV_per_atom": 0.39, "unenhanced_sommerfeld_coefficient_mJ_per_K2_per_mol_of_atoms": 0.91, "density_g_per_cm3": 6.76, "volume_Å3_per_atom": 23.78, "magnetic_order": "none", "dimensions_of_bonding": 3, "is_polar": false, "nearest_neighbours_Å": {"Ga–Ga": 2.62, "In–Ga": 2.8}, "neighbours": {"In1": "4 Ga (2 at 3.02 and 2 at 3.33 Å) and 6 In (2 at 3.17, 2 at 3.35 and 2 at 3.63 Å)", "In2": "5 Ga at 2.80 to 3.15 Å and 6 In at 3.10 to 3.69 Å", "Ga": "1 Ga at 2.62 Å and 7 In at 2.80 to 3.33 Å"}, "lowest_mixture_of_other_formulas": [{"formula": "In", "space_group": "Cmce", "share_of_atoms": 0.6, "formation_energy_eV_per_atom": -0.019, "lies_below_the_elements_reference": true, "structure_is_by_analogy": true}, {"formula": "Ga", "share_of_atoms": 0.4}], "energy_above_that_mixture_meV_per_atom": 58}, "structure": {"cell": {"a": 9.317, "b": 9.039, "c": 5.977, "beta": 70.88}, "sites": [["In", "4e", 0, 0.0577, 0.25], ["In", "8f", 0.1652, 0.3806, 0.4311], ["Ga", "8f", 0.1465, 0.3102, 0.9243]], "relaxed_in": "r²SCAN", "before_relaxation": {"source": "a calculated one from the Alexandria database", "space_group": "C2/c", "cell": {"a": 8.839, "b": 9.085, "c": 5.985, "beta": 90.96}, "sites": [["In", "4e", 0, 0.0598, 0.25], ["In", "8f", 0.1686, 0.4021, 0.4032], ["Ga", "8f", 0.1188, 0.2738, 0.8927]]}}, "notes_on_the_results": {"notes": ["The crystal's relaxation moved far from the starting structure.", "Another structure of this formula, one from Alexandria in space group C2/c too but with its atoms arranged differently, lies 9 meV per atom above the crystal.", "No lower state came from starting with parallel or opposed spins."]}, "run_times": {"relaxation_and_ground_state": ["The learned potential PET-MAD, first guess at the structure, which DFT may not use (10 atoms): 16 s on 4 vCPUs (AMD EPYC).", "r²SCAN single point, 3 runs (10 atoms): from 12 s (144 k-points, light settings) to 14 s (160 k-points, light settings) on 4 vCPUs (AMD EPYC), summing to 40 s.", "r²SCAN single point, 8 runs: from 8 s (10 atoms, 144 k-points, spin-polarised, light settings) to 18 s (20 atoms, 80 k-points, spin-polarised, light settings) on 16 vCPUs (AMD EPYC), summing to 97 s.", "r²SCAN relaxation, 3 runs (10 atoms): from 15 s (192 k-points, 6 steps) to 69 s (448 k-points, 19 steps) on 16 vCPUs (AMD EPYC), summing to 1.9 min.", "r²SCAN single point with band energies (10 atoms, 200 k-points, bands at 266 k-points): 12 s on 16 vCPUs (AMD EPYC).", "Together these used 63 vCPU-minutes."]}}